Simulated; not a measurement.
{"formula": "C2HN3PbS", "space_group": "Pbca", "property": "electric field gradients and quadrupole couplings", "method": {"name": "r²SCAN+rVV10", "program": "dft", "known_error": "In our tests on 74 crystals, 83 quadrupole couplings of various elements lay typically 10% from the measured ones, and within 25% four times in five, though small ones can be far off."}, "notes": ["The gradients are for atoms at rest. Vzz is the tensor's principal value of largest size. A coupling is the size of eQVzz/h, for the isotope's tabulated quadrupole moment Q (Stone, IAEA, INDC(NDS)-0833, 2021). A site's number counts its element's sites in the structure's order.", "Spin–orbit coupling is left out, which can move the gradients at and beside Pb. In our tests it moved some heavy elements' by next to nothing, and Bi's in Bi₂Se₃ by over half.", "We haven't compared a gradient at Pb with measurement, so the known error doesn't cover it.", "Our tests had no ²H, and no ¹⁴N in a molecule. Where water or a CH₃, NH₃ or NH₄ group turns, a measured coupling is an average, and can be far smaller.", "The remaining notes are on the crystal's structure and ground state.", "The gap in r²SCAN+rVV10 is typically 20 to 30% too narrow, by our tests.", "With spin–orbit coupling a gap in r²SCAN+rVV10 is usually too narrow, so it needn't be nearer the real one than the gap without."], "caution": "The crystal's structure or ground state is in some doubt; see the notes after the results.", "values": {"sites": {"Pb": {"Vzz_1e21_V_per_m2": -10.1, "asymmetry": 0.26}, "C1": {"Vzz_1e21_V_per_m2": 0.93, "asymmetry": 0.32}, "C2": {"Vzz_1e21_V_per_m2": -2.16, "asymmetry": 0.7}, "N1": {"Vzz_1e21_V_per_m2": 7.24, "asymmetry": 0.74, "Vzz_axis": "along b", "isotope": "14N", "quadrupole_coupling_size_MHz": 3.58, "highest_NQR_line_MHz": 3.34}, "N2": {"Vzz_1e21_V_per_m2": 6.53, "asymmetry": 0.69, "Vzz_axis": "at 54° to its shortest bond (to C)", "isotope": "14N", "quadrupole_coupling_size_MHz": 3.23, "highest_NQR_line_MHz": 2.98}, "N3": {"Vzz_1e21_V_per_m2": -5.16, "asymmetry": 0.54, "Vzz_axis": "at 50° to its shortest bond (to C)", "isotope": "14N", "quadrupole_coupling_size_MHz": 2.55, "highest_NQR_line_MHz": 2.26}, "H": {"Vzz_1e21_V_per_m2": 2.88, "asymmetry": 0.07, "isotope": "2H", "quadrupole_coupling_size_MHz": 0.199, "highest_NQR_line_MHz": 0.153}, "S": {"Vzz_1e21_V_per_m2": 19.4, "asymmetry": 0.41, "isotope": "33S", "quadrupole_coupling_size_MHz": 32.6, "highest_NQR_line_MHz": 16.8}}}, "structure": {"cell": {"a": 8.385, "b": 12.988, "c": 8.881}, "sites": [["Pb", "8c", 0.117, 0.1799, 0.0228], ["C", "8c", 0.134, 0.6359, 0.7412], ["C", "8c", 0.1768, 0.0166, 0.3136], ["N", "8c", 0.0885, 0.5749, 0.6278], ["N", "8c", 0.1162, 0.0239, 0.176], ["N", "8c", 0.1903, 0.5812, 0.86], ["H", "8c", 0.2129, 0.0823, 0.3798], ["S", "8c", 0.1205, 0.7307, 0.2361]], "relaxed_in": "r²SCAN+rVV10", "starting_structure": "a measured one from the Crystallography Open Database"}, "ground_state": {"method": "r²SCAN+rVV10", "program": "dft", "energy_above_hull_meV_per_atom": 239, "magnetic_order": "none"}, "notes_on_the_results": {"notes": ["By Löwdin's projections, N1's p orbital along the axis of Vzz holds 1.02 electrons, and the two across it 1.40 each on average; N2's p orbital along the axis of Vzz holds 1.03 electrons, and the two across it 1.39 each on average; N3's p orbital along the axis of Vzz holds 1.49 electrons, and the two across it 1.23 each on average. These counts move charge from anions to cations, so they compare only between sites with like neighbours, and to about 0.03 electron. In our tests such counts followed large changes of a gradient, but not always those of about 10%.", "The remaining notes are on the crystal's structure and ground state.", "The ground state's band edges weren't searched for again with spin–orbit coupling, so its gap with that may be too wide."]}, "run_times": {"this_property": ["r²SCAN+rVV10 single point with electric field gradients (64 atoms, 36 k-points): 28 s on 16 vCPUs (AMD EPYC).", "r²SCAN+rVV10 single point (64 atoms, 36 k-points): 42 s on 16 vCPUs (AMD EPYC).", "Together these used 19 vCPU-minutes."]}}